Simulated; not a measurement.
{"formula": "GdB4", "space_group": "P4/mbm", "property": "optical response and colour of a metal", "method": {"name": "r²SCAN", "program": "dft", "known_error": "In our tests on 21 metals, its reflectance near 633 nm missed the measured one by 4 percentage points in the median, but by 19 to 28 in copper, TiN and AuAl₂, and in an earlier test by 38 in VN."}, "notes": ["The spectrum is that of independent particles, without local fields or spin–orbit coupling. The free electrons' damping isn't calculated, but taken as 0.1 eV. The transitions between bands are smeared by 0.1 eV, and their lifetimes, which would smooth peaks and dips, are left out.", "A reflectance is a flat surface's at normal incidence, and the colour is that of its mirror reflection in daylight. They and ε are means over polarisations. The film is free-standing and has that mean ε, and the sunlight is AM1.5G. The sphere is far smaller than the wavelength, and a value for a range is a mean over photon energy. The dip is the lowest clear local minimum from 390 to 750 nm, and its place is only rough.", "These are the figures of the magnetic order that is given, and can change much with that order. The plasma energy and colour can be far off if the moments are false. r²SCAN misplaces the f levels of Gd, so the transitions from or to them are unreliable.", "The lowest plasmon is taken as the first energy at which ε₁ rises through zero with an ε₂ under 2, or under 5 if that zero is sharp. The strongest peak of energy loss can lie far higher. Over 8 eV ε₁ often grazes zero, so the plasmon can be many eV wide, and another zero could have counted. Its energy hasn't been tested against measurement.", "The remaining notes are on the crystal's structure and ground state.", "r²SCAN can choose the wrong magnetic order in a metal."], "structure": {"cell": {"a": 7.136, "c": 4.044}, "sites": [["Gd", "4g", 0.1829, 0.6829, 0], ["B", "4e", 0, 0, 0.2035], ["B", "4h", 0.4125, 0.9125, 0.5], ["B", "8j", 0.0385, 0.1753, 0.5]], "relaxed_in": "r²SCAN", "starting_structure": "a calculated one from the Materials Project"}, "values": {"unscreened_plasma_energy_of_free_electrons_eV": 2.82, "least_unscreened_plasma_energy_over_polarisations_eV": 2.21, "polarisation_of_plasmon_and_onset": "along c", "lowest_plasmon_eV": 18.7, "interband_onset_eV": null, "reflectance_percent": {"450 nm": 30, "550 nm": 35, "633 nm": 39, "650 nm": 41}, "permittivity_at_633_nm": {"ε1": 1.7, "ε2": 9.4}, "dip_in_reflectance": {"wavelength_nm": 440, "reflectance_percent": 29}, "interband_ε2": {"0.5 eV": 58, "0.75 eV": 38, "1 eV": 29, "1.25 eV": 15, "1.5 eV": 11, "2 eV": 9.0, "3 eV": 7.4, "5 eV": 8.7}, "colour_CIELAB": {"L*": 66, "a*": 2, "b*": 7, "C*": 7}, "sunlight_absorbed_by_an_opaque_piece_percent": 52, "daylight_through_a_10_nm_film_percent": 46, "width_of_hyperbolic_range_eV": 0.0, "absorption_of_a_small_sphere_in_water_um2_per_um3": {"400 to 700 nm": 18, "700 to 1350 nm": 8.9}, "mean_interband_ε2_from_800_to_2500_nm": 28}, "ground_state": {"method": "r²SCAN", "program": "dft", "energy_above_hull_meV_per_atom": 0, "magnetic_order": "antiferromagnetic"}, "notes_on_the_results": {"notes": ["The free electrons' plasma energy is 2.82 eV (2.3 across c and 3.7 along c). The plasmon is given for light polarised along c, where the crystal conducts best. That polarisation's ε₁ first rises through zero at 2.08 eV, but with an ε₂ of 7.3 that is too damped to count as a plasmon. The lowest zero that is sharp, or has little loss, is the plasmon at 18.70 eV.", "Up to 8 eV, the mean ε₂ of the transitions between bands has a local peak of 9.5 at 3.5 eV. For light polarised along c, the ε₂ of the transitions between bands is already over 1 at 0.3 eV, the lowest energy that is looked at, so no onset is given. A clear window, in which it stays under 1 just above the plasmon, is looked for only where the plasmon lies under 5 eV.", "At 633 nm, by axis, ε is 3.2 + 11i across c and −1.3 + 6.7i along c. Depending on the polarisation, it reflects 39% across c and 40% along c, a contrast of 2 points by the unrounded values.", "Between 0.5 and 5 eV, a small sphere of it in water absorbs with its most prominent peak at 2.36 eV, where its cross-section for each volume is 20 μm² per μm³ and ε is 0.21 + 6.8i for the polarisation that absorbs most. By 5 eV that cross-section has risen further, to 39. The sphere's plasmon needs ε₁ near −3.5 and a small ε₂.", "From 1.37 eV to 2.07 eV, ε₁ is negative for one polarisation and positive for another, and that is the widest of several such stretches. But to count as hyperbolic it has to be larger in size than ε₂ in both, and no such range is 0.05 eV wide. Within that stretch it comes nearest at 1.72 eV, where ε is 3.2 + 12i across c and −3.8 + 6.8i along c."]}, "run_times": {"this_property": ["r²SCAN single point with independent-particle optics (20 atoms, 400 k-points, 118 empty bands, spin-polarised): 61 min on 16 vCPUs (AMD EPYC)."]}}